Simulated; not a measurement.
{"formula": "HfIrSb", "space_group": "F-43m", "property": "surface energy and band edges", "of": {"face": "(1 1 0)", "termination": "HfIrSb, with HfIrSb at 2.23 Å beneath it as cut"}, "method": {"name": "r²SCAN on a slab, with HSE06 for the band edges that are marked so", "program": "dft", "known_error": "In our tests on ten faces, ionisation energies were on average 0.4 eV off in HSE06 and 0.8 in r²SCAN, and up to 1.1 and 1.7 too low (MgO), and seven faces' affinities 0.3 and 0.4 eV off on average, and up to 0.9 and 1.2; the surface energy is untested."}, "notes": ["The band edges are the crystal's own, and leave out the face's states in the gap.", "The cut breaks 14.3 Hf–Sb (3.15 Å), 7.1 Hf–Ir (2.73 Å) and 7.1 Ir–Sb (2.73 Å) bonds per nm², for the two new faces together.", "The slab is bare and stoichiometric. A learned potential (PET-OMat) chose its cut and starting positions, from which r²SCAN relaxed it, with its middle held. A reconstruction may have been missed.", "The remaining notes are on the crystal's structure and ground state.", "The gap in r²SCAN is typically 20 to 30% too narrow, by our tests.", "With spin–orbit coupling a gap in r²SCAN is usually too narrow, so it needn't be nearer the real one than the gap without."], "structure": {"cell": {"a": 6.299}, "sites": [["Hf", "4a", 0, 0, 0], ["Ir", "4c", 0.25, 0.25, 0.25], ["Sb", "4b", 0.5, 0.5, 0.5]], "relaxed_in": "r²SCAN", "starting_structure": "a calculated one from the Open Quantum Materials Database", "slab": {"atoms": 30, "thickness_A": 22.3, "surface_cell": {"a": 4.45, "b": 6.3, "gamma": 90.0}}}, "values": {"surface_energy_J_per_m2": 1.8, "ionisation_energy_eV": 4.37, "electron_affinity_eV": 3.06, "ionisation_energy_hse06_eV": 4.44, "electron_affinity_hse06_eV": 2.78, "gap_at_face_eV": 0.17, "filled_surface_states_above_valence_top_eV": 0.24, "empty_surface_states_below_conduction_bottom_eV": 0.91, "tensile_surface_stress_averaged_over_directions_N_per_m": 1.8, "outer_atoms_move_out_from_slab_middle_A": {"Hf": -0.11, "Ir": -0.18, "Sb": 0.21}}, "ground_state": {"method": "r²SCAN", "program": "dft", "energy_above_hull_meV_per_atom": 0, "magnetic_order": "none"}, "notes_on_the_results": {"notes": ["The band edges in HSE06 rest on its gap for the crystal, of 1.66 eV. In our tests on eight semiconductors of Ru or Ir, HSE06's gaps were 0.3 eV wider than measured on average, and r²SCAN's were the nearer in six.", "The values leave out spin–orbit coupling, which takes the crystal's gap from 1.32 to 1.17 eV, and can move both band edges."]}, "run_times": {"this_property": ["The learned potential PET-OMat, first guess at the structure, which DFT may not use (3 atoms): 8 s on 4 vCPUs (AMD EPYC).", "The learned potential PET-OMat, screening and relaxations of candidate slabs, 4 runs (at most 128 atoms): from 20 s (1 face) to 78 s (7 faces) on 16 vCPUs, summing to 2.7 min.", "r²SCAN relaxation in a fixed cell, 10 runs (cell with vacuum): from 15 s (21 atoms, 12 k-points, 5 steps) to 3.0 min (42 atoms, 36 k-points, 5 steps) on 16 vCPUs (AMD EPYC), summing to 10 min.", "r²SCAN relaxation in a fixed cell (15 atoms, 16 k-points, cell with vacuum, 5 steps): 44 s on 4 vCPUs (AMD EPYC).", "r²SCAN single point, 14 runs: from 7 s (3 atoms, 175 k-points) to 97 s (3 atoms, 3,510 k-points) on 4 vCPUs (AMD EPYC), summing to 9.1 min.", "r²SCAN single point, 12 runs (cell with vacuum): from 22 s (18 atoms, 169 k-points) to 3.5 min (42 atoms, 78 k-points) on 16 vCPUs, summing to 17 min.", "r²SCAN single point with band energies, 2 runs (cell with vacuum): 67 s (30 atoms, 35 k-points, bands at 26 k-points) and 3.4 min (42 atoms, 81 k-points, bands at 16 k-points) on 16 vCPUs (Intel Xeon).", "r²SCAN single point with band energies, 2 runs (3 atoms, bands at 1 k-point): 3 s (5×5×5 k-mesh) and 4 s (6×6×6 k-mesh) on 4 vCPUs (AMD EPYC).", "HSE06 single point with band energies (3 atoms, 6×6×6 k-mesh, bands at 3 k-points): 16 s on 16 vCPUs (AMD EPYC).", "HSE06 single point, 4 runs (cell with vacuum): from 70 s (15 atoms, 25 k-points) to 4.3 min (30 atoms, 16 k-points) on 16 vCPUs (AMD EPYC), summing to 11 min.", "Together these used 13 vCPU-hours.", "These runs were for 5 cuts of its faces together."]}}